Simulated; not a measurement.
{"formula": "Nb8Rh", "space_group": "I4/mmm", "property": "relaxed structure and formation energy", "method": {"name": "r²SCAN", "program": "dft", "known_error": "On alloys and other crystals with few anions or none in our tests, it missed measured formation enthalpies by 0.05 eV per atom and volumes by 1.5% on average. Its competing phases and elements may have used any of our builds. Put on one zero, their energies agreed within 0.13 meV per atom in nine of ten, but about one magnetic run in fifty ended in another state."}, "notes": ["A learned potential took the relaxation's first steps, and DFT finished it. No distortion of lower symmetry was looked for, except any that an order of spins or orbitals brings, so the crystal may be unstable against one.", "The hull is built from a list of measured and predicted phases of these elements, in the same method. Most of those were relaxed by a learned potential and then loosely by DFT, which in a few left the potential's cell as it was.", "In our tests the cohesive energies of 22 transition metals missed by 0.4 eV per atom on average, and a compound carries its elements' errors in proportion.", "The states at the Fermi level are averaged over about 0.1 eV.", "A label such as Nb1 counts that element's sites, in the structure's order.", "The formation energy is relative to bcc Nb and fcc Rh.", "Our list of phases has no other structure of this formula, so none was compared."], "values": {"formation_energy_eV_per_atom": -0.157, "energy_above_hull_meV_per_atom": 0, "cohesive_energy_eV_per_atom": 6.48, "band_gap_eV": 0.0, "states_at_fermi_level_per_eV_per_atom": 0.78, "unenhanced_sommerfeld_coefficient_mJ_per_K2_per_mol_of_atoms": 1.83, "density_g_per_cm3": 8.95, "volume_Å3_per_atom": 17.44, "magnetic_order": "none", "dimensions_of_bonding": 3, "is_polar": false, "nearest_neighbours_Å": {"Nb–Rh": 2.8, "Nb–Nb": 2.81}, "neighbours": {"Nb1": "2 Rh at 2.80 Å and 12 Nb at 2.81 to 3.30 Å", "Nb2": "13 Nb (8 at 2.81 to 2.87 and 5 at 3.27 to 3.32 Å) and 1 Rh at 3.22 Å", "Rh": "12 Nb (8 at 2.80 and 4 at 3.22 Å) and 2 Rh at 3.30 Å"}, "lowest_mixture_of_other_formulas": [{"formula": "Nb15Rh", "space_group": "Pm-3m", "share_of_atoms": 0.741, "formation_energy_eV_per_atom": -0.09, "structure_is_by_analogy": true}, {"formula": "Nb3Rh", "space_group": "Pm-3n", "share_of_atoms": 0.259, "formation_energy_eV_per_atom": -0.315, "structure_is_from": "the Materials Project"}], "energy_above_that_mixture_meV_per_atom": -8}, "structure": {"cell": {"a": 9.754, "c": 3.3}, "sites": [["Nb", "8h", 0.3356, 0.3356, 0], ["Nb", "8i", 0.3299, 0, 0], ["Rh", "2a", 0, 0, 0]], "relaxed_in": "r²SCAN", "before_relaxation": {"source": "a calculated one from the Open Quantum Materials Database", "space_group": "I4/mmm", "cell": {"a": 9.8, "c": 3.315}, "sites": [["Nb", "8h", 0.3353, 0.3353, 0], ["Nb", "8i", 0.3303, 0, 0], ["Rh", "2a", 0, 0, 0]]}}, "notes_on_the_results": {"notes": ["The relaxed crystal is itself among the listed phases, one from OQMD.", "No lower state came from starting with parallel spins."]}, "run_times": {"relaxation_and_ground_state": ["The learned potential PET-MAD, first guess at the structure, which DFT may not use (9 atoms): 14 s on 4 vCPUs (AMD EPYC).", "r²SCAN single point, 5 runs (9 atoms): from 9 s (375 k-points, light settings) to 23 s (375 k-points, spin-polarised, light settings) on 4 vCPUs (Intel Xeon), summing to 63 s.", "r²SCAN relaxation (9 atoms, 375 k-points, 5 steps): 19 s on 4 vCPUs (Intel Xeon Platinum 8488C).", "r²SCAN single point with band energies (9 atoms, 375 k-points, bands at 134 k-points): 25 s on 4 vCPUs (Intel Xeon Platinum 8124M).", "Together these used 8.1 vCPU-minutes."]}}